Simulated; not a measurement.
{"capacitor": "A film of polar (Pca2₁) Hf₀.₅Zr₀.₅O₂ (001), 8 cation planes thick, at the polar bulk's lattice, between RuAl(110) electrodes, with 1/2 O removed and 1/2 F added for each outermost cation at the top face", "model": "It's a periodic stack at 0 K, which starts as one domain with abrupt, coherent interfaces, though the search may move their outermost anions. One slab of the electrode joins the film's top to the next image's bottom, which shorts the capacitor. The cell's area is 79.2 Å², each plane has 6 of the film's cations, and the electrodes are strained onto it. The alloy is one ordered arrangement, with the same composition in every layer, so its gap can differ from a random alloy's. Unless a change is named, the film starts stoichiometric, with each face ending in half of a plane of O, one for each outermost cation. Polarisation is counted from the cubic fluorite's, with every O kept between its two planes of cations.", "method": "Plane-wave PAW DFT in VASP 6.6.1 at 520 eV, with 2 irreducible k-points, Gaussian smearing of 0.15 eV and no spin. For each face the learned potential PET-MAD proposed structures, from a basin-hopping search of the registry and the outermost atoms' places, at one orientation of the electrode. Where it found several low ones, they were ranked by three DFT steps each, in a film of 6 cation planes whose middle was held as in the bulk. The whole stack's atoms and its third cell vector were then relaxed in r²SCAN+rVV10, with PET-MAD proposing the steps. Every other method is a single point on that structure. A barrier is the distance from the Fermi level to the film's band edge, extrapolated to its outermost cations along the straight line of the electrostatic potential at its middle's atoms, whose slope is the field. In a polar (001) fluorite that line is fitted with a tail from each face, which falls to 31% a plane, so its field is the one that the middle would have without the faces' distortions. r²SCAN+rVV10's edges are those of a crystal that repeats the film's middle, on a Γ-centred mesh and without spin–orbit coupling. Each other method's edges are those, moved by its difference from r²SCAN+rVV10 in the bulk. r²SCAN+rVV10, PBEsol, LDA and RPBE, whose gaps are too small, are each self-consistent in the whole stack, as is TASK, whose gap is wider. The values with HSE06's edges keep r²SCAN+rVV10's potential and Fermi level in the stack. The polarisation is the Berry phase of the crystal that repeats the middle, and the displacement field adds the electrons' response to the film's field, by PBEsol's optical permittivity. A layer's offset is null where it lacks a fifth or more of the bulk's anions. A contact is a pair within 1.2 times the sum of its covalent radii, and isn't a bond where anions lie between two metals.", "known_errors": "These ideal interfaces miss our marks against measured ones, which are rough, oxidised and full of defects. Our 52 barriers with HSE06's edges are a mean of 0.6 eV (28%) off, counting three that we couldn't calculate as wholly wrong, and their changes between electrodes 0.47 eV (94%), with 71% of signs right. In GaN the Fermi level always came out too near the valence band, by up to 1.2 eV. In our own tests, HSE06 in the whole stack differed from its edges alone by a mean of 0.15 eV, and by up to 0.7 (25%). An electrode twice as thick moved two stacks' barriers by up to 0.07 eV (3%), and Quantum ESPRESSO matched VASP's PBEsol barriers to a mean of 0.01 eV (under 1%). The barriers' changes on switching also miss our mark. Eight are a mean of 0.7 eV (130%) from measured ones, which is worse than guessing no change. SrRuO₃'s screening length on BaTiO₃ is 2.1 and 3.4 times two measured ones. An electrode twice as thick moved two stacks' changes by 0.05 eV (14 and 10%). The four built-in voltages that we checked against measurements were a mean of 1.3 V (about 190%) off, and two had the wrong sign. These energies have no measured values to be checked against. Faces of nearly the same energy can have very different barriers, and the search can miss a lower one. Between HfO₂, Hf₀.₅Zr₀.₅O₂ and ZrO₂ on one electrode, beyond the usual shift between those films, 30% of the barriers differed by over 0.25 eV (14% of their mean), and the worst by 2.5 eV, which can reverse the change on switching. So such a difference may come from the face that was found, and not from the film or electrode.", "numerical_checks": {"polarised_upwards": "The relaxation took 6 DFT points, and left a largest force of 0.029 eV/Å. With the faces' tails fitted, r²SCAN+rVV10's voltage across the film, as the top's barrier less the bottom's, is 0.56 V, where a plain line gives 0.21. A single point with spin ended with moments of up to 0.41 µB, on Ru, and an energy 0.007 eV a cell lower. A finer k-mesh moves PBEsol's barriers by up to 0.011 eV (0.3% of its gap), and the voltage across the film from 0.525 to 0.534 V (by 2%). Spin moves r²SCAN+rVV10's barriers by up to 0.009 eV (0.2% of its gap), and the voltage across the film from 0.561 to 0.570 V (by 2%).", "polarised_downwards": "The relaxation took 7 DFT points, and left a largest force of 0.028 eV/Å. With the faces' tails fitted, r²SCAN+rVV10's voltage across the film, as the top's barrier less the bottom's, is -0.16 V, where a plain line gives 0.01. A single point with spin, repeated with a tighter tolerance as it hadn't settled, ended with moments of up to 0.34 µB, on Ru, and an energy 0.017 eV a cell lower. A finer k-mesh moves PBEsol's barriers by up to 0.015 eV (0.4% of its gap), and the voltage across the film from -0.163 to -0.156 V (by 4%). Spin moves r²SCAN+rVV10's barriers by up to 0.001 eV (0.0% of its gap), and the voltage across the film from -0.164 to -0.161 V (by 2%)."}, "the_film's_bulk": {"lattice": "stress-free", "atoms_in_its_cell": 12, "that_cell's_r²SCAN+rVV10_edges_A": [5.245, 5.035, 5.057], "angles_deg": [90.0, 90.0, 90.0], "gaps_eV": {"r²SCAN+rVV10": 4.59, "PBEsol": 4.03, "LDA": 3.97, "RPBE": 4.14, "TASK": 5.33, "HSE06": 5.75}, "the_polar_phase's_r²SCAN+rVV10_polarisation_across_the_film_uC_per_cm2": 54.7, "its_PBEsol_optical_permittivity": 5.22}, "the_electrodes": {"crystal": "CsCl-type RuAl", "face": "RuAl(110)", "r²SCAN+rVV10_bulk_a_b_c_A": [2.981, 2.981, 2.981], "principal_strains_to_fit_the_film_percent": [3.4, 1.6], "atomic_planes": 5, "atoms_in_its_first_plane": {"Al": 6, "Ru": 6}}, "on_switching": {"about": "Each polarity has its own lowest interfaces, so these include any change in their bonding or registry, which a real electrode may not follow. The effective screening length is ε₀ times the barrier's change over the displacement field's, and is negative where that bonding outweighs the imperfect screening.", "the_bottom_electrode": {"electron_barrier_with_the_polarisation_pointing_away_less_towards_it_eV": {"r²SCAN+rVV10": 0.0, "PBEsol": -0.02, "LDA": -0.02, "RPBE": -0.03, "TASK": 0.01, "the_methods_agree_in_sign": "too close to tell", "PBEsol_on_a_finer_k-mesh": -0.03, "r²SCAN+rVV10_with_spin": 0.0}, "r²SCAN+rVV10_effective_screening_length_A": 0.0}, "the_top_electrode": {"electron_barrier_with_the_polarisation_pointing_away_less_towards_it_eV": {"r²SCAN+rVV10": -0.73, "PBEsol": -0.67, "LDA": -0.67, "RPBE": -0.7, "TASK": -0.81, "the_methods_agree_in_sign": "yes", "PBEsol_on_a_finer_k-mesh": -0.66, "r²SCAN+rVV10_with_spin": -0.73}, "r²SCAN+rVV10_effective_screening_length_A": -0.055}, "built-in_voltage_as_the_top's_electron_barrier_less_the_bottom's_interpolated_to_no_displacement_field_V": {"r²SCAN+rVV10": 0.18, "PBEsol": 0.17, "LDA": 0.17, "RPBE": 0.17, "TASK": 0.17, "the_methods_agree_in_sign": "yes"}, "mean_of_the_two_electron_barriers_upwards_less_downwards_eV": {"r²SCAN+rVV10": 0.37, "PBEsol": 0.32, "LDA": 0.33, "RPBE": 0.34, "TASK": 0.41, "the_methods_agree_in_sign": "yes"}, "energy_polarised_upwards_less_downwards_J_per_m2": {"r²SCAN+rVV10": -0.26, "PBEsol": -0.24, "LDA": -0.22, "RPBE": -0.23, "the_methods_agree_in_sign": "yes", "PBEsol_on_a_finer_k-mesh": -0.24, "r²SCAN+rVV10_with_spin": -0.25}, "r²SCAN+rVV10_voltage_on_the_top_electrode_that_would_make_both_equally_stable_to_first_order_V": 0.22}, "what_the_change_does": {"about": "These are against the same capacitor with no change. The changed face was searched afresh, so they include any change in its reconstruction or registry, which can outweigh a small change's own effect. The O goes to O₂ and the F comes from F₂ at 0 K, with no zero-point energy or correction of the molecule's binding.", "without_the_change": "It stays polar, with 100% of the bulk's polarisation across its middle.", "polarised_upwards": {"outcome": "It stays polar, with 109% of the bulk's polarisation across its middle.", "shift_of_the_top's_electron_barrier_eV": {"r²SCAN+rVV10": 0.58, "PBEsol": 0.52, "LDA": 0.52, "RPBE": 0.53, "TASK": 0.61, "the_methods_agree_in_sign": "yes"}, "energy_of_the_change_eV_for_each_atom_replaced": {"r²SCAN+rVV10": -0.26, "PBEsol": -0.11, "LDA": 0.0, "RPBE": -0.28, "the_methods_agree_in_sign": "too close to tell", "PBEsol_on_a_finer_k-mesh": -0.11, "r²SCAN+rVV10_with_spin": -0.25}}, "polarised_downwards": {"outcome": "It stays polar, with 103% of the bulk's polarisation across its middle.", "shift_of_the_top's_electron_barrier_eV": {"r²SCAN+rVV10": -0.11, "PBEsol": -0.1, "LDA": -0.1, "RPBE": -0.1, "TASK": -0.16, "the_methods_agree_in_sign": "yes"}, "energy_of_the_change_eV_for_each_atom_replaced": {"r²SCAN+rVV10": 0.17, "PBEsol": 0.29, "LDA": 0.37, "RPBE": 0.1, "the_methods_agree_in_sign": "yes", "PBEsol_on_a_finer_k-mesh": 0.29, "r²SCAN+rVV10_with_spin": 0.17}}}, "polarised_upwards": {"outcome": "It stays polar, with 109% of the bulk's polarisation across its middle.", "between_the_outermost_cation_planes_A": 17.57, "barriers_at_the_bottom_and_top_eV": {"HSE06's edges on r²SCAN+rVV10's line-up": {"for_electrons": [2.12, 2.68], "for_holes": [3.66, 3.1]}, "r²SCAN+rVV10": {"for_electrons": [1.69, 2.26], "for_holes": [2.92, 2.36]}, "PBEsol": {"for_electrons": [1.43, 1.96], "for_holes": [2.62, 2.09]}, "LDA": {"for_electrons": [1.37, 1.9], "for_holes": [2.63, 2.1]}, "RPBE": {"for_electrons": [1.49, 2.04], "for_holes": [2.67, 2.12]}, "TASK": {"for_electrons": [2.05, 2.64], "for_holes": [3.3, 2.71]}, "PBEsol_on_a_finer_k-mesh": {"for_electrons": [1.44, 1.97], "for_holes": [2.61, 2.08]}, "r²SCAN+rVV10_with_spin": {"for_electrons": [1.69, 2.26], "for_holes": [2.93, 2.36]}}, "upward_field_in_the_film_MV_per_cm": {"r²SCAN+rVV10": 3.2, "PBEsol": 3.0, "LDA": 3.0, "RPBE": 3.1, "TASK": 3.3}, "r²SCAN+rVV10_in_the_middle": {"upward_polarisation_of_its_structure_at_no_field_uC_per_cm2": 59.7, "upward_displacement_field_uC_per_cm2": 61.2, "strain_across_the_film_percent": -0.3}, "r²SCAN+rVV10_cation_planes_from_the_bottom": {"height_A": [0.0, 2.5, 5.03, 7.56, 10.08, 12.6, 15.07, 17.57], "cations'_offset_above_their_layer's_anions_A": [null, 0.3, 0.31, 0.31, 0.32, 0.33, 0.33, null], "that_offset_in_the_bulk_A": [0.29, 0.29, 0.29, 0.29, 0.29, 0.29, 0.29, 0.29], "states_at_the_Fermi_level_per_eV_and_cation": [0.065, 0.0031, 0.00024, 1.7e-05, 3.4e-05, 0.00042, 0.0046, 0.11], "cations'_mean_Bader_charge_e": [2.5, 2.67, 2.67, 2.67, 2.67, 2.67, 2.67, 2.32]}, "r²SCAN+rVV10_interfaces": {"bottom": {"outermost_cations_to_the_electrode's_first_plane_A": 2.74, "that_plane's_buckling_A": 0.28, "outermost_non-metals'_heights_beyond_those_cations_A": {"O": [1.19, 1.21, 1.22, 1.42, 1.42, 1.59]}, "contacts_from_the_film_to_the_electrode": [{"pair": "O–Al", "per_nm2": 7.6, "shortest_and_mean_A": [1.83, 1.86]}, {"pair": "O–Ru", "per_nm2": 11.4, "shortest_and_mean_A": [2.14, 2.22]}, {"pair": "Zr–Ru", "per_nm2": 6.3, "shortest_and_mean_A": [2.73, 3.29]}, {"pair": "Hf–Ru", "per_nm2": 6.3, "shortest_and_mean_A": [2.77, 3.34]}, {"pair": "Zr–Al", "per_nm2": 2.5, "shortest_and_mean_A": [2.96, 2.99]}, {"pair": "Hf–Al", "per_nm2": 5.0, "shortest_and_mean_A": [3.08, 3.24]}], "Bader_charge_of_the_electrode's_nearer_half_e_per_nm2": 4.25, "outermost_non-metals'_mean_Bader_charges_e": {"O": -1.4}, "search": "PET-MAD relaxed 192 structures, and DFT tried 4. In J/m² over the chosen one they had 0.02, 0.00, 0.06, 0.20 in r²SCAN+rVV10, roughly, and -0.03, 0.00, 0.01, 0.13 on PET-MAD."}, "top": {"outermost_cations_to_the_electrode's_first_plane_A": 2.49, "that_plane's_buckling_A": 0.42, "outermost_non-metals'_heights_beyond_those_cations_A": {"F": [-0.24, -0.17, -0.12], "O": [0.28, 0.39, 0.63]}, "contacts_from_the_film_to_the_electrode": [{"pair": "O–Al", "per_nm2": 1.3, "shortest_and_mean_A": [2.05, 2.05]}, {"pair": "O–Ru", "per_nm2": 3.8, "shortest_and_mean_A": [2.15, 2.3]}, {"pair": "Zr–Ru", "per_nm2": 8.8, "shortest_and_mean_A": [2.59, 3.18]}, {"pair": "Hf–Ru", "per_nm2": 7.6, "shortest_and_mean_A": [2.7, 3.04]}, {"pair": "Zr–Al", "per_nm2": 7.6, "shortest_and_mean_A": [2.86, 3.23]}, {"pair": "Hf–Al", "per_nm2": 5.0, "shortest_and_mean_A": [2.88, 3.05]}], "the_film_is_reconstructed_here": "Its atoms under the outermost cations lie up to 0.5 Å from the bulk's sites.", "Bader_charge_of_the_electrode's_nearer_half_e_per_nm2": -2.39, "outermost_non-metals'_mean_Bader_charges_e": {"F": -0.81, "O": -1.3}, "search": "PET-MAD relaxed 192 structures, and DFT tried 4. In J/m² over the chosen one they had 0.00, 0.05, 0.03, 0.10 in r²SCAN+rVV10, roughly, and 0.00, 0.02, 0.04, 0.07 on PET-MAD."}}, "r²SCAN+rVV10_structure": {"formula": "O93Hf24Zr24F3Al30Ru30", "cell_A": [[5.245, 0.0, 0.0], [0.005, 15.105, 0.0], [1.075, -3.809, 31.026]], "only_these_atoms_are_printed": "those from 0.7 Å inside the outermost cations' planes to 3.7 Å outside", "atoms_x_y_z_A": "Al 5.08 0.45 -2.92; Al 1.74 2.69 -2.91; Ru 4.12 10.39 -2.77; Ru 1.05 12.85 -2.75; Ru 0.65 5.27 -2.74; Al 3.70 12.91 -2.72; Ru 2.51 7.94 -2.71; Al 5.20 7.68 -2.69; Ru 2.54 0.21 -2.69; Ru 4.32 2.90 -2.68; Al 1.47 10.39 -2.67; Al 3.23 5.39 -2.64; O 0.80 14.76 -1.59; O 0.91 3.45 -1.42; O 4.19 8.57 -1.42; O 3.43 4.19 -1.22; O 1.54 9.25 -1.21; O 3.55 14.00 -1.19; Hf 5.15 4.96 -0.08; Zr 2.51 2.63 -0.05; Hf 5.14 9.95 -0.01; Zr 2.50 7.68 0.01; Zr 2.46 12.62 0.02; Hf 5.01 15.02 0.11; O 3.39 10.97 0.64; O 0.80 6.66 0.65; O 3.50 6.03 0.67; O 0.76 1.60 0.69; O 0.73 11.66 0.69; F 4.77 5.80 17.33; F 2.21 6.78 17.40; F 2.08 11.97 17.45; Hf 0.11 12.73 17.51; Hf 0.19 2.50 17.55; Zr 2.75 15.10 17.57; Hf 0.32 7.72 17.58; Zr 2.90 4.79 17.58; Zr 2.80 9.98 17.62; O 2.06 1.84 17.85; O 4.54 10.98 17.95; O 4.64 0.73 18.19; Ru 0.24 14.12 19.82; Ru 3.70 11.60 19.93; Ru 1.87 9.05 19.94; Ru 3.61 4.12 19.98; Ru 1.87 1.60 19.98; Ru 5.24 6.54 20.05; Al 4.45 1.53 20.08; Al 0.97 4.06 20.15; Al 4.49 9.02 20.16; Al 2.61 6.55 20.20; Al 1.09 11.55 20.20; Al 2.79 14.07 20.24"}}, "polarised_downwards": {"outcome": "It stays polar, with 103% of the bulk's polarisation across its middle.", "between_the_outermost_cation_planes_A": 17.55, "barriers_at_the_bottom_and_top_eV": {"HSE06's edges on r²SCAN+rVV10's line-up": {"for_electrons": [2.11, 1.95], "for_holes": [3.66, 3.82]}, "r²SCAN+rVV10": {"for_electrons": [1.69, 1.53], "for_holes": [2.92, 3.09]}, "PBEsol": {"for_electrons": [1.45, 1.29], "for_holes": [2.59, 2.76]}, "LDA": {"for_electrons": [1.39, 1.23], "for_holes": [2.61, 2.77]}, "RPBE": {"for_electrons": [1.52, 1.34], "for_holes": [2.64, 2.82]}, "TASK": {"for_electrons": [2.04, 1.83], "for_holes": [3.3, 3.52]}, "PBEsol_on_a_finer_k-mesh": {"for_electrons": [1.46, 1.31], "for_holes": [2.59, 2.74]}, "r²SCAN+rVV10_with_spin": {"for_electrons": [1.69, 1.53], "for_holes": [2.92, 3.09]}}, "upward_field_in_the_film_MV_per_cm": {"r²SCAN+rVV10": -0.9, "PBEsol": -0.9, "LDA": -0.9, "RPBE": -1.0, "TASK": -1.2}, "r²SCAN+rVV10_in_the_middle": {"upward_polarisation_of_its_structure_at_no_field_uC_per_cm2": -56.2, "upward_displacement_field_uC_per_cm2": -56.7, "strain_across_the_film_percent": -0.2}, "r²SCAN+rVV10_cation_planes_from_the_bottom": {"height_A": [0.0, 2.41, 4.94, 7.46, 9.98, 12.51, 15.05, 17.55], "cations'_offset_above_their_layer's_anions_A": [null, -0.31, -0.3, -0.3, -0.3, -0.3, -0.28, null], "that_offset_in_the_bulk_A": [-0.29, -0.29, -0.29, -0.29, -0.29, -0.29, -0.29, -0.29], "states_at_the_Fermi_level_per_eV_and_cation": [0.1, 0.0054, 0.00047, 4.3e-05, 2.5e-05, 0.00028, 0.0045, 0.094], "cations'_mean_Bader_charge_e": [2.34, 2.66, 2.67, 2.67, 2.67, 2.67, 2.67, 2.49]}, "r²SCAN+rVV10_interfaces": {"bottom": {"outermost_cations_to_the_electrode's_first_plane_A": 2.43, "that_plane's_buckling_A": 0.49, "outermost_non-metals'_heights_beyond_those_cations_A": {"O": [0.0, 0.13, 0.71, 0.72, 0.73, 0.92]}, "contacts_from_the_film_to_the_electrode": [{"pair": "O–Al", "per_nm2": 5.0, "shortest_and_mean_A": [1.83, 1.91]}, {"pair": "O–Ru", "per_nm2": 5.0, "shortest_and_mean_A": [2.17, 2.25]}, {"pair": "Zr–Ru", "per_nm2": 7.6, "shortest_and_mean_A": [2.48, 3.03]}, {"pair": "Hf–Ru", "per_nm2": 6.3, "shortest_and_mean_A": [2.59, 2.97]}, {"pair": "Zr–Al", "per_nm2": 6.3, "shortest_and_mean_A": [2.8, 3.04]}, {"pair": "Hf–Al", "per_nm2": 6.3, "shortest_and_mean_A": [2.82, 3.19]}], "the_film_is_reconstructed_here": "Its atoms under the outermost cations lie up to 0.7 Å from the bulk's sites.", "Bader_charge_of_the_electrode's_nearer_half_e_per_nm2": 0.47, "outermost_non-metals'_mean_Bader_charges_e": {"O": -1.38}, "search": "PET-MAD relaxed 192 structures, and DFT tried 4. In J/m² over the chosen one they had 0.00, 0.00, 0.08, 0.04 in r²SCAN+rVV10, roughly, and 0.00, 0.00, 0.03, 0.04 on PET-MAD."}, "top": {"outermost_cations_to_the_electrode's_first_plane_A": 2.85, "that_plane's_buckling_A": 0.39, "outermost_non-metals'_heights_beyond_those_cations_A": {"F": [1.1, 1.27, 1.41], "O": [1.03, 1.26, 1.36]}, "contacts_from_the_film_to_the_electrode": [{"pair": "F–Al", "per_nm2": 3.8, "shortest_and_mean_A": [1.81, 1.85]}, {"pair": "O–Al", "per_nm2": 2.5, "shortest_and_mean_A": [1.83, 1.84]}, {"pair": "O–Ru", "per_nm2": 5.0, "shortest_and_mean_A": [2.05, 2.27]}, {"pair": "F–Ru", "per_nm2": 1.3, "shortest_and_mean_A": [2.35, 2.35]}, {"pair": "Zr–Ru", "per_nm2": 6.3, "shortest_and_mean_A": [2.83, 3.23]}, {"pair": "Hf–Ru", "per_nm2": 6.3, "shortest_and_mean_A": [2.84, 3.35]}, {"pair": "Hf–Al", "per_nm2": 5.0, "shortest_and_mean_A": [3.04, 3.32]}, {"pair": "Zr–Al", "per_nm2": 3.8, "shortest_and_mean_A": [3.11, 3.27]}], "Bader_charge_of_the_electrode's_nearer_half_e_per_nm2": 1.92, "outermost_non-metals'_mean_Bader_charges_e": {"F": -0.88, "O": -1.35}, "search": "PET-MAD relaxed 192 structures, and DFT tried 4. In J/m² over the chosen one they had 0.00, 0.01, 0.01, 0.06 in r²SCAN+rVV10, roughly, and 0.00, 0.03, 0.05, 0.05 on PET-MAD."}}, "r²SCAN+rVV10_structure": {"formula": "O93Hf24Zr24F3Al30Ru30", "cell_A": [[5.245, 0.0, 0.0], [0.005, 15.105, 0.0], [1.017, -4.371, 31.051]], "only_these_atoms_are_printed": "those from 0.7 Å inside the outermost cations' planes to 3.7 Å outside", "atoms_x_y_z_A": "Al 2.24 5.62 -2.69; Al 0.53 3.10 -2.66; Ru 2.99 10.69 -2.62; Al 3.88 0.77 -2.57; Al 3.94 8.02 -2.54; Ru 5.01 12.97 -2.38; Ru 1.39 8.13 -2.37; Al 0.34 10.53 -2.30; Ru 3.11 3.22 -2.30; Al 2.33 13.24 -2.28; Ru 4.89 5.57 -2.21; Ru 1.30 0.54 -2.20; O 4.65 0.65 -0.92; O 3.34 8.18 -0.73; O 3.41 13.38 -0.72; O 0.63 9.34 -0.71; Zr 2.62 10.08 -0.25; O 3.14 3.06 -0.13; Hf 5.16 7.43 -0.06; Zr 2.68 0.14 -0.02; O 0.50 4.41 0.00; Zr 2.49 4.96 0.02; Hf 5.08 2.47 0.11; Hf 5.25 12.80 0.20; O 1.86 9.20 16.91; O 1.83 14.24 16.99; Hf 0.11 5.25 17.32; Zr 2.91 7.50 17.45; Hf 0.14 10.13 17.59; Zr 2.78 2.57 17.62; Zr 2.82 12.56 17.64; Hf 0.07 0.13 17.68; O 4.26 6.38 18.58; F 1.61 6.12 18.65; O 4.33 1.59 18.81; F 3.86 9.03 18.82; O 4.30 11.61 18.91; F 0.43 3.94 18.96; Ru 0.76 1.16 20.24; Ru 2.44 11.52 20.25; Ru 4.08 13.68 20.28; Al 3.33 1.12 20.31; Al 1.44 13.86 20.35; Ru 0.62 8.70 20.39; Ru 2.23 3.55 20.41; Al 5.23 11.21 20.43; Al 4.68 3.82 20.46; Al 3.08 8.96 20.50; Al 1.60 6.28 20.51; Ru 4.17 6.39 20.63"}}, "run_times": ["r²SCAN+rVV10 relaxation of the film's bulk crystal in VASP (12 atoms): 974 s on 32 vCPUs (AMD EPYC).", "r²SCAN+rVV10, PBEsol, LDA, RPBE, TASK band edges of the film's bulk crystal in VASP (12 atoms): 110 s on 32 vCPUs (AMD EPYC).", "HSE06 band edges of the film's bulk crystal in VASP (12 atoms): 2,856 s on 32 vCPUs (AMD EPYC).", "r²SCAN+rVV10 Berry phases and PBEsol optical permittivity of the film's bulk crystal in VASP (12 atoms): 1,084 s on 32 vCPUs (AMD EPYC).", "r²SCAN+rVV10 relaxation of an electrode's bulk crystal in VASP (2 atoms): 301 s on 16 vCPUs (AMD EPYC).", "r²SCAN+rVV10 relaxation and single points of a molecule in VASP, 2 runs (2 atoms): 257 to 313 s each on 16 vCPUs (AMD EPYC).", "search for an interface's structure with the learned potential PET-MAD, 4 runs (132 atoms): 514 to 844 s each on 32 vCPUs (AMD EPYC, Intel Xeon).", "first relaxation of a capacitor with the learned potential PET-MAD, 18 runs (168 to 204 atoms): 17 to 46 s each on 8 vCPUs (AMD EPYC, Intel Xeon).", "r²SCAN+rVV10 relaxation of a capacitor in VASP, with steps from PET-MAD, 18 runs (168 to 204 atoms): 1,846 to 5,950 s each on 32 vCPUs (AMD EPYC, Intel Xeon).", "r²SCAN+rVV10 single point of a capacitor in VASP, with Bader charges by critic2, 3 runs (204 atoms): 1,204 to 1,305 s each on 32 vCPUs (AMD EPYC, Intel Xeon).", "PBEsol, LDA, RPBE single points of a capacitor in VASP, 3 runs (204 atoms): 1,246 to 1,977 s each on 32 vCPUs (AMD EPYC, Intel Xeon).", "PBEsol single point of a capacitor in VASP, 3 runs (204 atoms): 1,155 to 1,946 s each on 32 vCPUs (AMD EPYC, Intel Xeon).", "r²SCAN+rVV10 single point of a capacitor with spin in VASP, 3 runs (204 atoms): 3,271 to 4,023 s each on 32 vCPUs (AMD EPYC).", "TASK single point of a capacitor in VASP, 3 runs (204 atoms): 1,269 to 1,861 s each on 32 vCPUs (AMD EPYC).", "r²SCAN+rVV10 band edges and Berry phase of a crystal that repeats the film's middle in VASP, 3 runs (12 atoms): 87 to 389 s each on 32 vCPUs (AMD EPYC).", "tighter r²SCAN+rVV10 single point of a capacitor with spin in VASP (204 atoms): 6,023 s on 32 vCPUs (AMD EPYC)."]}